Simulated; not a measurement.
{"step": "O3* → O2* + O*", "covered_by": "acac*, 5 in the cell, or 3.1 a nm²", "abbreviations": {"acac": "acetylacetonate, C5H7O2"}, "face": "Ir(111)", "about": "Part of a network of reactions for the thermal atomic layer deposition of Ir on itself. The slab was cut from the crystal at rev-vdW-DF2's lattice (a = 3.859 Å), and is 11.1 Å thick, with its lowest 67% of atoms held. In rev-vdW-DF2's tests of this slab with Cl, CO and an adatom, a finer k-mesh than the energies' moved an energy of adsorption by up to 0.02 eV (1.0%), a wider cell (where the site was the same) by 0.05 eV (2.3%), and more held layers by 0.06 eV (2.9%), where the percentages are of those energies' mean size.", "method": "Plane-wave PAW DFT in our DFT code. rev-vdW-DF2 made the structures and vibrations, from starts that learned potentials proposed, and r²SCAN+rVV10, optB88-vdW and RPBE are single points on those structures. optB88-vdW is close kin to rev-vdW-DF2, so their agreement shows little. RPBE has no dispersion, so it binds large fragments too weakly, to the slab and to each other. A star marks what is adsorbed. Energies are electronic, with no zero-point energy unless they say so. PET-MAD ran with D3 dispersion. The slab is Ir150, with its lowest 100 atoms held, in a cell of 1.61 nm² by 30 Å, with a dipole correction. Its k-mesh is 2×2 shifted for structures and 3×3 shifted for energies, which are extrapolated from a Gaussian smearing of 0.2 eV. Each energy had a search for lower electronic states. rev-vdW-DF2's also tested for a magnet, and the other methods have spin only where it found one. In a bond or a structure the slab's atoms are marked (s) and the layer's (l), and z is from the slab's highest atom under the layer alone. Atoms count as bonded within 1.22 times the sum of their covalent radii plus 0.1 Å, and hollows of different stacking aren't told apart. Wavenumbers are with the slab held still, so by the reduced mass the stretch of a bond to one of its atoms is too low, by up to about half where that atom is much the lighter. The layer is held still too, so the stretch of a heavy atom's bond to one of its light atoms can be several times too low. The layer's copies are spectators, and whatever the equation names is added to them. Every structure has that same count, which stay whole on the slab but are arranged anew, and its energy is taken against the layer alone, as its own search arranged it, which needn't be the lowest way. What is added can squeeze the spectators into the rest of a small cell, which can cost more than on a wide face at this coverage. Only a metal atom that is added, bare or in a complex, may bond to spectators, and not if one of its ligands is their like. Any other bond to one counts as another species, and so as another step. Whether such a layer would form, or last at a process's temperature, isn't tested here. Each reactant and product is at its lowest found, in a cell of its own with the whole layer. But O3* was sought by landing the free molecule, so a lower form may lie behind a barrier. A path may pass through such a form, and the values still count from the given one.", "the_layer_alone_in_rev-vdW-DF2": {"copies_by_their_bonds": {"C to 1 Ir; O to 1 Ir (×2)": 3, "C to 1 Ir (×2); O to 1 Ir (×2)": 2}}, "search": "The learned potential PET-MAD began 18 scans and 40 guesses with the bonds half made, tried tops in 112 further arrangements of the spectators, and refined the lowest. DFT tried 2 of its lowest paths, and a lower one may exist. Moves between sites, of the spectators too, are taken to be faster than the step.", "known_errors": ["Against 15 barriers of small molecules on Ru, Rh, Ir and NiAl, derived from measurements (three are those of functionals that match molecular beams, one of them RPBE), the mean absolute error was 0.41 eV (46% of the mean size) in rev-vdW-DF2, 0.50 (55%) in r²SCAN+rVV10, 0.35 (39%) in optB88-vdW and 0.16 (18%) in RPBE. On average rev-vdW-DF2 put the 7 from the gas 0.56 eV (77%) too low, the 5 splittings on the surface 0.29 eV (31%) too low and the 3 recombinations 0.28 eV (22%) too high. In rev-vdW-DF2, 29 differences between them of over 0.2 eV (0.87 on average) were 58% off, and 86% had the right sign. So rev-vdW-DF2 missed our pass mark (0.2 eV and 25%, with differences under 50% off and 85% right in sign). RPBE met it. Trends between faces are barely tested. No measured case had a halogen, a precursor or a large ligand, or was on Mo or a silicide.", "That check is of clean faces. Among spectators only two values were checked, water's binding among O on Ru and CO's barrier to burning among O on Rh (with 0.44 of a layer, against the measured 0.5), and the mean absolute error was 0.18 eV (20% of the mean size) in rev-vdW-DF2, 0.33 (37%) in r²SCAN+rVV10, 0.18 (21%) in optB88-vdW and 0.27 (30%) in RPBE. These are too few for a pass.", "A lower arrangement may exist. A fragment that is no step's reactant has seldom had such a start.", "Of 161 random states and tops on covered faces, a search twice as long from another seed found one lower by over 0.1 eV for 29 (18%), by 1.12 eV at most, and only a higher one for 25. It found one for 1 of the 2 that had none.", "In 14 random cases with no spin in the narrower cells, VASP's r²SCAN+rVV10 gave the saddles' heights over their two ends within 0.008 eV of this program's on average (1.0% of their mean size), and 0.04 eV at worst."], "outcome": "On the lowest proposed path DFT found no saddle, and its start relaxed straight to the products. The top is no stationary point: DFT relaxed it with its reacting coordinates held where PET-MAD's path was highest, and with springs on any other bond within the adsorbate that was about to part.", "reaction_energy_eV": {"covered": {"rev-vdW-DF2": -1.9, "r²SCAN+rVV10": -2.06, "optB88-vdW": -1.95, "RPBE": -1.52, "range": "0.54 eV, 29% of their mean size (0.16 eV without RPBE)", "signs": "agree"}}, "in_rev-vdW-DF2": {"apart": {"O3*": "O to 1 Ir (×2)", "O*": "O to 3 Ir", "O2*": "O to 1 Ir (×2)"}, "along_the_path": {"top": {"eV_against_the_top_on_the_structures_mesh": 0.0, "parting_O2–O3_Å": 1.73, "bonded": "O to 1 Ir (×2)"}, "after": {"eV_against_the_top_on_the_structures_mesh": -1.03, "parting_O2–O3_Å": 2.7, "bonded": "O to 1 Ir (×3)"}}, "at_the_top": {"bonds_to_the_slab_Å": {"O1–Ir(s)": [2.02], "O3–Ir(s)": [1.89]}, "own_bonds_Å": {"O1–O2": 1.34}, "bader_charge_e": -1.06, "bader_charges_e": {"O1": -0.35, "O2": -0.15, "O3": -0.56}, "work_function_eV": {"the_layer_alone": 3.24, "with_it": 3.4}, "wavenumbers_cm-1": "144i 98 201 211 317 436 508 542 909", "to_the_nearest_spectators_Å": ["O1–H(l) 2.18", "O3–H(l) 2.27", "O2–H(l) 2.33"], "structure_Å": "O1 0.00 0.00 1.90; O2 -0.21 -1.27 2.27; O3 1.23 -2.13 1.85; Ir(s) -0.04 0.28 -0.10; Ir(s) 1.39 -2.12 -0.03; H(l) -1.63 0.96 3.00; H(l) 2.13 -4.09 2.56; H(l) -0.70 -2.84 3.91"}}, "notes": ["On the clean face's lowest proposed path DFT found no saddle, as it only falls towards the products, so there is no top to compare.", "Some of the clean face's values are from a cell of another width.", "Where a top lies below the reactants or the products, the barrier is only the rise to the higher of those."], "doubts": ["The barrier to getting through the layer from the gas has no estimate here, and may be what limits this step.", "Some of these results are doubtful; see the notes after them."], "notes_on_the_results": {"doubts": ["In rev-vdW-DF2 3 of 6 starts of O3* didn't stay as they were. The lowest of those became O2* + O*, 2.29 eV below the given state, which may be short-lived.", "On PET-MAD 21 of 56 starts of O3* broke up, so it may split where it reaches the slab, as most of those starts put it in a ready hole in the layer. Its state is only the lowest that stayed whole.", "In rev-vdW-DF2 1 of 6 starts of O2* didn't stay as they were. The lowest of those became 2 O*, 2.54 eV below the given state, which may be short-lived."]}, "run_times": ["a search for a fragment's layers with the learned potential PET-MAD (276 atoms): 7,503 s on 16 vCPUs (AMD EPYC).", "anneals by molecular dynamics, and relaxations with a learned potential, and not DFT (220 atoms): 168 s on one shared H100.", "relaxations with a learned potential, and not DFT (220 atoms): 5 s on one shared H100.", "rev-vdW-DF2 relaxation of a slab in our DFT code, 5 runs (220 atoms): 433 to 1,259 s each on 16 vCPUs (AMD EPYC).", "a run of our DFT code that needed more memory (220 atoms): 724 s on 32 vCPUs (AMD EPYC).", "rev-vdW-DF2 single point on a slab in our DFT code, with a search for lower electronic states (220 atoms): 925 s on 60 vCPUs (Intel Xeon).", "a search for a fragment's poses with the learned potential PET-MAD (153 atoms): 1,527 s on 16 vCPUs (Intel Xeon).", "a search for a step's saddles with the learned potential PET-MAD, 2 runs (153 to 223 atoms): 2,750 to 3,307 s each on 16 vCPUs (Intel Xeon).", "a search for a fragment's poses among spectators with the learned potential PET-MAD (223 atoms): 3,014 s on 16 vCPUs (AMD EPYC).", "rev-vdW-DF2 search for a saddle and its ends in our DFT code, with the learned potential PET-MAD choosing the steps (223 atoms): 3,515 s on 16 vCPUs (AMD EPYC).", "rev-vdW-DF2 single point on a slab in our DFT code, with a search for lower electronic states, 2 runs (220 to 223 atoms): 1,418 to 3,268 s each on 32 vCPUs (AMD EPYC, Intel Xeon).", "r²SCAN+rVV10 single point on a slab in our DFT code, with a search for lower electronic states, 2 runs (220 to 223 atoms): 532 to 565 s each on 32 vCPUs (AMD EPYC).", "optB88-vdW single point on a slab in our DFT code, with a search for lower electronic states, 2 runs (220 to 223 atoms): 163 to 193 s each on 32 vCPUs (AMD EPYC, Intel Xeon).", "RPBE single point on a slab in our DFT code, with a search for lower electronic states, 2 runs (220 to 223 atoms): 128 to 169 s each on 32 vCPUs (AMD EPYC).", "rev-vdW-DF2 single point on a slab in our DFT code, with a search for lower electronic states (220 atoms): 176 s on 16 vCPUs (AMD EPYC).", "rev-vdW-DF2 force constants of an adsorbate by finite differences in our DFT code (223 atoms): 1,916 s on 16 vCPUs (AMD EPYC)."]}